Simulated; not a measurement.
{"property": "energy of a planar fault", "host": "CdTe", "host_structure": "zinc-blende", "fault": "intrinsic stacking fault on (1 1 1)", "condition": "−2% of biaxial strain", "series": ["The intrinsic stacking fault on (1 1 1) in zinc-blende CdTe, by biaxial strain"], "definition": "The energy is the excess over the perfect crystal, for each unit of the fault's area. The strain lies in the fault's plane, and the crystal is free along the normal.", "method": "r²SCAN, with plane waves and PAW, in a periodic cell of 22 atoms with no vacuum, and one fault in its 42 Å. The stacking defines the structure, so none was searched for. The atoms and the cell relaxed along the normal, keeping the threefold symmetry. The plane waves faded out smoothly about a cutoff of 390 eV, with Gaussian smearing of 0.01 eV, and energies are taken to zero width. It was relaxed on 6×6×1 k-points, and its energy is on 10×10×1. The DFT code's search for lower electronic states ran on each final structure, and included magnetic ones. HSE06, PBEsol and LDA repeated it as single points on r²SCAN's structures, at 300, 300 and 300 eV. The structures were scaled by 0.990 for PBEsol and 0.977 for LDA, which brings the pure host to that functional's own volume. HSE06 took the coarser mesh, and its energies add r²SCAN's change from that to the finer one. TASK gave band edges alone. There is no spin–orbit coupling, and no vibration or temperature. Neighbours are listed out to 3.46 Å, or to 1.22 times the nearest one's distance if that is more.", "known_errors": "Against measured intrinsic, I2 and single Shockley faults in 20 semiconductors, the median error was 10% (6 mJ/m²) in r²SCAN, 11% in HSE06, 18% in PBEsol and 29% in LDA. r²SCAN missed by a factor of 1.7 to 4.6 in ZnO, where it was low, and in GaN, InN, BeO, ZnS and ZnSe, where it was high. Other stackings' energies weren't checked. Cells half as long again moved 14 faults' energies by 1.2 mJ/m² (0.5%) on average, and at most by 9 (2.5%). The effect of strain or of carriers hasn't been checked against measurements.", "fault_energy_mJ_per_m2": {"r2SCAN": 6.9, "HSE06": 7.2, "PBEsol": 9.0, "LDA": 10.4}, "agreement": "The methods agree on the sign. They span 3.5, or 42% of their mean size.", "band_edges": {"about": "These are one-electron levels of the repeated cell, with no exciton. Each shift is from the perfect crystal's edge, aligned by the atoms' potentials midway between faults, and a narrowing over the gap means that the bands overlap. r²SCAN looked for the edges at the crystal's valleys and along lines of the plane's zone, and the other functionals took its best k-points, which are in the cell's first two reciprocal vectors. A share is a level's within 4 Å of a fault's middle, where 18% of the atoms lie. A level that the fault binds weakly or repels depends on the faults' spacing, and on the field that their steps of potential leave between them. A shift away from the gap comes from the repetition, and a lone fault has none. Against 12 measured falls of an exciton's energy at stacking faults, HSE06's narrowing had a median error of 23% (0.03 eV). It was within 15% for six of seven faults in 4H-SiC and 78% too large for the (4,1) fault, and 31 to 52% too small in GaN, ZnO and GaAs. Other boundaries' levels weren't checked. Cells half as long again moved five narrowings by 0.02 eV (14%) on average, and more than doubled 3C-SiC's, which is polar.", "HSE06": {"perfect_gap_eV": 1.505, "narrowing_eV": -0.003, "last_filled_level": {"shift_eV": 0.004, "share_near_a_fault": 0.22, "k_in_the_plane": [0.0, 0.0]}, "first_empty_level": {"shift_eV": 0.007, "share_near_a_fault": 0.17, "k_in_the_plane": [0.0, 0.0]}}, "r2SCAN": {"perfect_gap_eV": 1.162, "narrowing_eV": -0.005, "last_filled_level": {"shift_eV": 0.003, "share_near_a_fault": 0.22, "k_in_the_plane": [0.0, 0.0]}, "first_empty_level": {"shift_eV": 0.008, "share_near_a_fault": 0.17, "k_in_the_plane": [0.0, 0.0]}}, "TASK": {"perfect_gap_eV": 1.969, "narrowing_eV": -0.005, "last_filled_level": {"shift_eV": 0.003, "share_near_a_fault": 0.22, "k_in_the_plane": [0.0, 0.0]}, "first_empty_level": {"shift_eV": 0.008, "share_near_a_fault": 0.16, "k_in_the_plane": [0.0, 0.0]}}, "agreement_on_the_narrowing": "Every method is within 0.01 of zero."}, "rise_in_an_electron's_potential_energy_across_the_fault_towards_the_cation_face_eV": {"r2SCAN": 0.003, "HSE06": 0.005, "PBEsol": -0.002, "LDA": -0.007}, "at_the_fault_r2SCAN": {"energy_for_each_cell_of_the_plane_meV": 7.7, "area_of_that_cell_ang2": 17.88, "on_the_coarser_mesh_mJ_per_m2": 6.7, "expansion_along_the_normal_ang": 0.013, "layers_by_cubic_or_hexagonal_stacking": "ccccchhcccc", "nearest_inequivalent_atoms": [{"element": "Te", "height_ang": -4.37, "stacking": "cubic", "neighbours_ang": "3 Cd at 2.816, 1 Cd at 2.829", "bader_charge_e": -0.62}, {"element": "Cd", "height_ang": -3.34, "stacking": "hexagonal", "neighbours_ang": "3 Te at 2.816, 1 Te at 2.833", "bader_charge_e": 0.62}, {"element": "Te", "height_ang": -0.51, "stacking": "hexagonal", "neighbours_ang": "3 Cd at 2.816, 1 Cd at 2.833", "bader_charge_e": -0.62}, {"element": "Cd", "height_ang": 0.51, "stacking": "hexagonal", "neighbours_ang": "3 Te at 2.816, 1 Te at 2.832", "bader_charge_e": 0.62}, {"element": "Te", "height_ang": 3.34, "stacking": "hexagonal", "neighbours_ang": "3 Cd at 2.815, 1 Cd at 2.832", "bader_charge_e": -0.62}, {"element": "Cd", "height_ang": 4.36, "stacking": "cubic", "neighbours_ang": "3 Te at 2.815, 1 Te at 2.828", "bader_charge_e": 0.62}]}, "perfect_crystal_r2SCAN": {"space_group": "F-43m (216)", "unstrained_cell_to_which_the_indices_refer": {"a_ang": 6.558, "b_ang": 6.558, "c_ang": 6.558, "alpha": 90.0, "beta": 90.0, "gamma": 90.0}, "bulk_modulus_at_fixed_shape_and_sites_GPa": 40, "unstrained_gap_eV": 1.17, "stress_xx_yy_zz_GPa_tension_positive": [-1.5, -1.5, 0.0], "atoms": [{"element": "Te", "neighbours_ang": "3 Cd at 2.815, 1 Cd at 2.829", "bader_charge_e": -0.61}, {"element": "Cd", "neighbours_ang": "3 Te at 2.815, 1 Te at 2.829", "bader_charge_e": 0.61}]}, "structure_r2SCAN": {"space_group": "P3m1 (156)", "cell_ang": [[4.544, 0.0, 0.0], [2.272, 3.935, 0.0], [0.0, 0.0, 42.348]], "atoms_ang": ["Cd 0.000 0.000 -0.006", "Te 0.000 0.000 2.823", "Cd 4.544 2.624 3.843", "Te 4.544 2.624 6.672", "Cd 2.272 1.312 7.691", "Te 2.272 1.312 10.520", "Cd 0.000 0.000 11.540", "Te 0.000 0.000 14.369", "Cd 4.544 2.624 15.389", "Te 4.544 2.624 18.218", "Cd 2.272 1.312 19.239", "Te 2.272 1.312 22.073", "Cd 4.544 2.624 23.095", "Te 4.544 2.624 25.927", "Cd 2.272 1.312 26.947", "Te 2.272 1.312 29.776", "Cd 0.000 0.000 30.795", "Te 0.000 0.000 33.624", "Cd 4.544 2.624 34.644", "Te 4.544 2.624 37.473", "Cd 2.272 1.312 38.493", "Te 2.272 1.312 41.322"]}, "run_times": ["r²SCAN relaxation of the perfect crystal, in the DFT code (2 atoms): 9 s on 8 vCPUs (AMD EPYC).", "r²SCAN relaxation of a fault, with single points of it and of the perfect crystal, in the DFT code (22 atoms): 189 s on 16 vCPUs (Intel Xeon 6975P-C).", "HSE06 single points on r²SCAN's structures, in the DFT code (22 atoms): 497 s on 16 vCPUs (Intel Xeon 6975P-C).", "PBEsol search for the perfect crystal's volume, in the DFT code (2 atoms): 4 s on 8 vCPUs (AMD EPYC).", "PBEsol single points on r²SCAN's structures, in the DFT code (22 atoms): 111 s on 16 vCPUs (Intel Xeon 6975P-C).", "LDA search for the perfect crystal's volume, in the DFT code (2 atoms): 3 s on 8 vCPUs (AMD EPYC).", "LDA single points on r²SCAN's structures, in the DFT code (22 atoms): 101 s on 16 vCPUs (AMD EPYC 9755).", "TASK single points on r²SCAN's structures, in the DFT code (22 atoms): 225 s on 16 vCPUs (Intel Xeon 6975P-C)."]}